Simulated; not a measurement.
{"formula": "SrCo2Fe(PO4)3", "space_group": "Imma", "property": "orbital make-up of the electronic states", "method": {"name": "r²SCAN+U (U = 2.3 eV on Co and 2.5 eV on Fe), with Löwdin's projections of the states", "program": "our DFT code", "known_error": "In our tests on eleven compounds of Cr to Ni, VASP's U, which acts on other orbitals than our DFT code's, gave the d states 1 to 9 points more of the valence edge, in one made the lowest empty state another band's, and moved the d states' centre up by up to 0.4 eV and the anion's p down by up to 0.6 in the five where those were compared, while another choice of orbitals often changes a share by 10 to 60% of itself."}, "notes": ["Our DFT code projects the states on free atoms' orbitals, made orthogonal by Löwdin's method, and our own script averages over energy, so counts and shares are approximate.", "A shell's centre is the mean energy of the middle 80% of its filled states, over all its element's atoms, and its marks are the means around their 10% and 90% points. Its count includes its share of the bonds, so a formally empty shell has one too.", "What a shell has below the lowest energy that is counted, as in the 2s bands of N, O and F, is left out, so its count can be short.", "Energies are from the valence-band top, and states are counted down to −12 eV. A shell may have gaps between its marks, so its centre is a mean and needn't be a level. Weight in a distant band can pull a mark far out, and the centre too.", "The U lowers the filled states of the shell that it acts on and raises the empty ones, so these figures depend on its size.", "The shares of the highest filled and the lowest empty state are means over any states that are degenerate with them. Those within 0.3 eV can differ, since a flatter band nearby can outweigh that state.", "The rest of the states lies in shells that aren't named, such as most elements' outer s, or in no orbital, as between the atoms. Most metals' empty p shells aren't projected on, so their neighbours' counts and shares take in part of that weight.", "The empty d shell of Sr is projected on for the shares, and not for the counts.", "The d shell of Sr is wide enough to take in part of the neighbours' states, so its weight in the filled states can be too high.", "The remaining notes are on the crystal's structure and ground state.", "In our tests on oxides, the gap in r²SCAN with a U missed measured ones by 0.5 eV on average, and was about as often too wide as too narrow.", "r²SCAN+U can choose the wrong magnetic order, or give one to a crystal that really has none."], "caution": "The crystal's structure or ground state is in some doubt; see the notes after the results.", "values": {"filled_shells": {"Co 3d": {"electrons_per_atom": 7.2, "centre_eV": -2.53, "lower_mark_eV": -5.5, "upper_mark_eV": -0.5}, "Fe 3d": {"electrons_per_atom": 5.6, "centre_eV": -6.6, "lower_mark_eV": -8.5, "upper_mark_eV": -2.7}, "P 3p": {"electrons_per_atom": 1.0, "centre_eV": -5.99, "lower_mark_eV": -7.5, "upper_mark_eV": -3.2}, "O 2p": {"electrons_per_atom": 5.1, "centre_eV": -3.85, "lower_mark_eV": -7.4, "upper_mark_eV": -1.3}}, "shares_within_0.3_eV_of_the_valence_band_top_percent": {"Co 3d": 61, "O 2p": 37, "Fe 3d": 1, "the rest": 1}, "shares_within_0.3_eV_of_the_conduction_band_bottom_percent": {"Fe 3d": 91, "O 2p": 7, "the rest": 1}, "shares_of_the_highest_filled_state_percent": {"Co 3d": 55, "O 2p": 42, "Fe 3d": 2, "the rest": 1}, "shares_of_the_lowest_empty_state_percent": {"Fe 3d": 92, "O 2p": 6, "the rest": 1}}, "structure": {"cell": {"a": 10.425, "b": 13.293, "c": 6.563}, "sites": [["Sr", "4e", 0, 0.25, 0.4041], ["Co", "8g", 0.25, 0.6329, 0.25], ["Fe", "4a", 0, 0, 0], ["P", "4e", 0, 0.25, 0.9102], ["P", "8g", 0.25, 0.0722, 0.25], ["O", "8h", 0, 0.1564, 0.046], ["O", "8i", 0.1172, 0.25, 0.765], ["O", "16j", 0.1386, 0.0043, 0.7957], ["O", "16j", 0.2105, 0.1359, 0.4323]], "relaxed_in": "r²SCAN+U (U = 2.3 eV on Co and 2.5 eV on Fe)", "starting_structure": "a calculated one from the Materials Cloud three-dimensional crystals database, as copied in the data set Massive Atomic Diversity"}, "ground_state": {"method": "r²SCAN+U", "program": "our DFT code", "energy_above_hull_meV_per_atom": 0, "magnetic_order": "antiferromagnetic"}, "notes_on_the_results": {"notes": ["The remaining notes are on the crystal's structure and ground state.", "The electrons with a U may settle in several states, and this is the lowest that a search found in this cell."]}, "run_times": {"this_property": ["Our DFT code, r²SCAN+U single point with density of states, 2 runs (76 atoms, 36 k-points, 270-point k-mesh for the density of states, spin-polarised): 5.9 to 6.6 min each on 16 vCPUs (AMD EPYC).", "Of these, the runs added for the analysis of the shells (methods run: r²SCAN+U) used 1.8 vCPU-hours.", "Of these, the runs added for the analysis of the band edges (methods run: r²SCAN+U) used 94 vCPU-minutes.", "A calculation may also rest on runs that weren't added for it."]}}